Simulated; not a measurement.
{"formula": "Cu2AuPSe4", "space_group": "I-42m", "property": "orbital make-up of the electronic states", "method": {"name": "r²SCAN, with Löwdin's projections of the states", "program": "our DFT code", "known_error": "In our tests on 61 crystals, our DFT code and VASP agreed within 0.05 eV on a centre and 1 point on a share nine times in ten, but another choice of orbitals often changes a share by 10 to 60% of itself, and typically moves a centre by 0.1 eV, or by 0.3 for an early metal's d and 0.7 for a metal's p."}, "notes": ["Our DFT code projects the states on free atoms' orbitals, made orthogonal by Löwdin's method, and our own script averages over energy, so counts and shares are approximate.", "A shell's centre is the mean energy of the middle 80% of its filled states, over all its element's atoms, and its marks are the means around their 10% and 90% points. Its count includes its share of the bonds, so a formally empty shell has one too.", "Energies are from the valence-band top, and states are counted down to −12 eV, or −17 for P 3p and Se 4p. A shell may have gaps between its marks, so its centre is a mean and needn't be a level. Weight in a distant band can pull a mark far out, and the centre too.", "The shares of the highest filled and the lowest empty state are means over any states that are degenerate with them. Those within 0.3 eV can differ, since a flatter band nearby can outweigh that state.", "These states are calculated without spin–orbit coupling, which would split Au 5d and Se 4p, and could mix or swap the make-up of the band edges.", "The remaining notes are on the crystal's structure and ground state.", "The ground state's two gaps alone don't show whether spin–orbit coupling has inverted the bands.", "r²SCAN puts Cu's and Ag's filled d levels too high, so such a compound's gap is typically 0.6 to 1.1 eV too narrow, and can close."], "caution": "Some of these results are doubtful; see the notes after them.", "structure": {"cell": {"a": 5.71, "c": 10.594}, "sites": [["Cu", "4d", 0, 0.5, 0.25], ["Au", "2a", 0, 0, 0], ["P", "2b", 0, 0, 0.5], ["Se", "8i", 0.2255, 0.2255, 0.3706]], "relaxed_in": "r²SCAN", "starting_structure": "a calculated one from the Alexandria database"}, "values": {"filled_shells": {"Cu 3d": {"electrons_per_atom": 9.8, "centre_eV": -2.29, "lower_mark_eV": -3.9, "upper_mark_eV": -1.1}, "Au 5d": {"electrons_per_atom": 9.7, "centre_eV": -3.73, "lower_mark_eV": -5.2, "upper_mark_eV": -1.8}, "P 3p": {"electrons_per_atom": 3.0, "centre_eV": null, "lower_mark_eV": null, "upper_mark_eV": -2.5}, "Se 4p": {"electrons_per_atom": 4.6, "centre_eV": -4.15, "lower_mark_eV": -6.9, "upper_mark_eV": -0.9}}, "shares_within_0.3_eV_of_the_valence_band_top_percent": {"Se 4p": 54, "Cu 3d": 29, "Au 5d": 11, "P 3p": 1, "the rest": 4}, "shares_within_0.3_eV_of_the_conduction_band_bottom_percent": {"Se 4p": 35, "Cu 3d": 6, "Au 5d": 4, "P 3p": 1, "the rest": 54}, "shares_of_the_highest_filled_state_percent": {"Se 4p": 57, "Cu 3d": 29, "Au 5d": 10, "the rest": 4}, "shares_of_the_lowest_empty_state_percent": {"Se 4p": 25, "Au 5d": 4, "Cu 3d": 4, "the rest": 67}}, "ground_state": {"method": "r²SCAN", "program": "our DFT code", "energy_above_hull_meV_per_atom": 58, "magnetic_order": "none"}, "notes_on_the_results": {"notes": ["Part of P 3p lies far down, among the s bands, which pull its lower mark down to −14.4 eV, and can pull its centre too, which comes out at −6.96 eV, so neither is given as a value.", "At the conduction-band bottom the band is so light that few k-points lie near it, so the shares within 0.3 eV of it may be off by 10 points.", "The rest of the states lies in shells that aren't named, such as most elements' outer s, or in no orbital, as between the atoms. At the conduction-band bottom it is so large that the named shells are a poor description. Most metals' empty p shells aren't projected on, so their neighbours' counts and shares take in part of that weight."]}, "run_times": {"this_property": ["Our DFT code, r²SCAN single point with density of states (8 atoms, 7×7×7 k-mesh, 11×11×11 k-mesh for the density of states): 26 s on 16 vCPUs (AMD EPYC)."]}}